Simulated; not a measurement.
{"material": "amorphous As₃₁Ag₁₁S₅₈", "nominal_atomic_percent": {"Ag": 11.0, "As": 31.0, "S": 58.0}, "how_its_cells_were_made": "The learned potential PET-MAD-S 1.6 cooled 6 melts of about 100 atoms (starting temperature 1100 to 1200 K) at 12 to 14 K/ps, under 1 GPa and with its pressure corrected to DFT's, to 45% of their starting temperature, and then to 300 K in a few ps. VASP, in r²SCAN+rVV10 without spin, then relaxed each glass's atoms and volume at 0 K. The melts were cooled under a load, which was chosen to bring six trial glasses near their measured densities. So fast a quench leaves more disorder than a real glass has, and the composition may really crystallise or unmix.", "cell": "Number 6 of 6. One cell's values scatter about the glass's.", "atoms_in_the_cell": {"Ag": 11, "As": 31, "S": 58}, "structure": {"method": "A learned potential's quench, last relaxed in r²SCAN+rVV10 by our DFT code.", "cubic_cell_side_angstrom": 13.394, "positions_angstrom": {"Ag": [[3.53, 1.47, 4.9], [5.22, 5.41, 6.8], [7.81, 10.03, 11.57], [13.24, 8.73, 3.6], [10.56, 6.8, 10.21], [13.37, 10.72, 1.34], [11.86, 6.98, 13.03], [6.56, 2.99, 4.58], [1.01, 9.19, 6.92], [4.23, 8.36, 10.24], [7.45, 7.42, 12.56]], "As": [[11.79, 4.95, 7.29], [7.88, 10.56, 2.0], [6.91, 6.83, 8.32], [9.78, 8.15, 5.3], [10.93, 3.28, 10.61], [1.65, 7.07, 1.51], [11.4, 11.09, 6.62], [5.28, 9.93, 6.96], [11.6, 0.77, 12.59], [7.78, 3.36, 2.27], [3.33, 8.21, 4.32], [7.59, 1.04, 12.08], [6.68, 0.5, 3.39], [3.91, 5.53, 12.84], [1.86, 3.05, 7.43], [5.74, 2.09, 8.49], [9.35, 6.43, 2.0], [1.5, 0.41, 0.6], [11.3, 1.1, 7.44], [10.95, 11.86, 3.72], [0.66, 12.5, 8.67], [1.15, 6.17, 9.16], [1.84, 2.92, 11.23], [11.34, 10.47, 11.6], [6.41, 6.76, 4.1], [7.28, 12.5, 9.48], [3.86, 12.14, 2.87], [2.16, 4.05, 2.35], [1.73, 9.07, 11.92], [7.95, 4.35, 10.38], [5.03, 10.87, 0.05]], "S": [[2.43, 1.82, 9.28], [6.43, 6.15, 10.47], [1.91, 11.31, 11.4], [12.86, 8.73, 11.48], [2.69, 5.12, 7.77], [10.14, 2.52, 12.69], [8.47, 1.26, 2.05], [10.97, 9.97, 0.53], [1.92, 9.35, 0.79], [7.61, 3.42, 8.35], [6.67, 3.14, 11.78], [1.69, 6.04, 12.87], [13.29, 0.15, 6.78], [6.4, 9.09, 8.79], [5.82, 13.26, 11.02], [9.48, 6.23, 13.2], [7.1, 6.45, 1.92], [12.09, 5.05, 11.13], [5.17, 0.3, 1.75], [4.19, 8.0, 6.47], [9.97, 9.42, 7.15], [13.09, 1.76, 0.65], [10.0, 11.61, 1.34], [9.98, 12.62, 7.48], [2.09, 8.17, 9.04], [2.06, 1.96, 3.0], [7.21, 11.62, 0.1], [12.42, 1.46, 10.62], [2.85, 4.76, 4.43], [8.9, 0.48, 10.33], [9.77, 4.19, 2.53], [3.68, 4.27, 10.99], [9.04, 6.58, 8.17], [3.89, 11.01, 8.54], [13.14, 3.44, 8.26], [12.87, 6.9, 7.74], [12.97, 12.2, 3.24], [5.47, 8.95, 12.34], [12.21, 4.77, 5.03], [12.77, 10.56, 8.39], [5.15, 10.2, 2.24], [4.9, 2.83, 6.49], [7.69, 11.91, 3.83], [9.84, 9.24, 10.58], [4.58, 12.57, 4.88], [12.92, 6.87, 1.91], [4.19, 4.17, 1.27], [2.59, 12.18, 7.42], [0.4, 12.23, 12.47], [6.59, 0.2, 7.59], [12.47, 2.76, 4.72], [7.55, 8.61, 4.85], [7.47, 5.19, 5.22], [10.78, 1.7, 5.25], [1.79, 9.78, 4.67], [2.92, 1.38, 12.52], [1.85, 6.52, 4.76], [10.83, 9.42, 3.73]]}}, "density": {"method": "The volume that VASP's r²SCAN+rVV10 gave after the learned potential's quench.", "known_error": "It was about 4% under the measured density in 32 chalcogenide glasses and films.", "g_per_cm3": 3.71}, "thermal_conductivity": {"method": "Calculated by the harmonic theory of Allen and Feldman, in r²SCAN+rVV10 without spin, by our plane-wave PAW DFT code. That relaxed the cell's atoms again at its volume, to 0.003 eV/Å, and found its force constants by perturbation theory, at 420 eV and Γ. They were interpolated to 4×4×4 wavevectors. The long-ranged forces of the Born charges are left out in this cell, where the filled and empty levels at that k-point, which may be a defect's, lie within 0.5 eV, and the levels there are smeared by 0.05 eV. A mode's diffusivity sums its couplings to the others by the heat flux, and we gave that sum's delta function a Gaussian's standard deviation of 0.53 meV, which is four spacings of the lower half of the modes. The modes have Bose–Einstein statistics, and the structure is frozen at every temperature. Anharmonicity, the long free paths of sound waves, any electrons' heat and a film's interfaces are left out.", "known_error": "It usually reads low, and it failed its check on changes. For about 35 chalcogenide glasses and films at room temperature, it gave a median of about 0.75 of the measured value, and 0.6 to 1.15 for eight in ten. Most bulk selenides read about 0.7, as did Ge₂Sb₂Te₅, the best-measured film, while one laboratory's films and two Te-rich glasses mostly read high. It followed the changes among bulk Ge–Ga–Se glasses, but among like tellurides it did worse than assuming none. Other temperatures are unchecked, and many such glasses soften or crystallise below 600 K.", "at_300_k_w_per_m_k": 0.18, "along_x_y_and_z_at_300_k_w_per_m_k": [0.168, 0.208, 0.165], "by_temperature_w_per_m_k": {"100 K": 0.153, "150 K": 0.167, "200 K": 0.174, "250 K": 0.178, "300 K": 0.18, "400 K": 0.183, "500 K": 0.184, "600 K": 0.185}}, "run_times": ["r²SCAN+rVV10 relaxation, perturbation theory and Allen–Feldman sums in our DFT code (100 atoms): 744 s on 16 vCPUs (AMD EPYC)."]}